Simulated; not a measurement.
{"formula": "MgI2", "space_group": "P-3m1", "property": "relaxed structure and ground state", "method": {"name": "rVV10", "program": "VASP 6.6.1", "in_general": "The crystal is relaxed with density functional theory in VASP, a plane-wave PAW code, using rVV10, a nonlocal van der Waals functional, with spin. DFT starts from a learned potential's guess (PET-MAD or PET-OMat) where that lies near the starting structure, and from the starting structure too where the guess goes far. A few collinear magnetic orders are tried wherever a moment survives, and the relaxation keeps the starting symmetry unless such an order lowers it. All this is at 0 K, for perfectly ordered crystals, without zero-point energy, spin–orbit coupling or a Hubbard U. VASP gives the energies, forces and stresses, and our own optimiser moves the atoms and the cell, with the stress corrected for the finite cutoff.", "caveats": ["Spin–orbit coupling, which is left out, may narrow this gap. In our tests on 207 iodides, pooled over methods from PBE and r²SCAN to hybrids and G₀W₀, it took 0.2 eV off the gap in the median, and up to 0.5."]}, "values": {"volume_Å3_per_atom": 34.88, "density_g_per_cm3": 4.41, "formation_energy_eV_per_atom": -1.05, "band_gap_eV": 3.21, "least_direct_gap_eV": 3.24, "magnetic_order": "none"}, "structure": {"cell": {"a": 4.203, "c": 6.84}, "sites": [["Mg", "1a", 0, 0, 0], ["I", "2d", "1/3", "2/3", 0.2473]], "relaxed_in": "rVV10", "starting_structure": "a measured one from the Crystallography Open Database", "before_relaxation": {"space_group": "P-3m1", "cell": {"a": 4.154, "c": 6.862}, "sites": [["Mg", "1a", 0, 0, 0], ["I", "2d", "1/3", "2/3", 0.2424]]}}, "measured": ["Measured at 150 K: a = 4.154 Å and c = 6.862 Å (Brogan et al., Acta Crystallographica C, 2003; COD 2013551). The relaxed volume is 2.0% larger. In the measured cell, the relaxed fractional coordinates put every atom within 0.04 Å of its measured place."], "notes_on_the_results": {"notes": ["Relaxed MgI₂: space group P-3m1, 3 atoms in the primitive cell, 34.88 Å³ per atom, 4.41 g/cm³", "Neighbours: Mg has 6 I at 2.96 Å [MgI₆ octahedron]. I has 3 Mg at 2.96 Å.", "The strongest bonds, judged by their lengths, form layers, and the shortest contact between those is I–I at 4.22 Å.", "Formation energy: −1.050 eV per atom, from hcp Mg (space group P6_3/mmc) and solid I₂ (space group Cmce).", "Magnetism: no moments survive from a start with parallel spins.", "Band gap (rVV10): 3.21 eV, indirect, from Γ to a point near k = (0, 0.47, 0.33). The least direct gap is 3.24 eV, at Γ. Spin–orbit coupling, which is left out, may narrow this gap. In our tests on 207 iodides, pooled over methods from PBE and r²SCAN to hybrids and G₀W₀, it took 0.2 eV off the gap in the median, and up to 0.5. Here k is in the reciprocal axes of the conventional cell."]}, "run_times": {"this_calculation": ["VASP, rVV10 single point (3 atoms, 75 k-points, spin-polarised, light settings): 15 s on 16 vCPUs (AMD EPYC).", "The learned potential PET-OMat, finite-difference Hessian to precondition DFT's relaxation, 2 runs (3 atoms): 8 to 9 s each on 4 vCPUs (AMD EPYC).", "VASP, rVV10 relaxation, 2 runs (3 atoms): 42 s (240 k-points, 3 steps) and 54 s (75 k-points, 5 steps) on 16 vCPUs (AMD EPYC).", "VASP, rVV10 single point with band energies (3 atoms, 144 k-points, bands at 101 k-points): 34 s on 16 vCPUs (AMD EPYC).", "Together these used 40 vCPU-minutes."]}}